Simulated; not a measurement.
{"formula": "BaY2CuO5", "space_group": "Pnma", "property": "magnetic ground state among collinear orders", "method": {"name": "r²SCAN", "program": "dft", "known_error": "On insulators without a U in our tests, it told rightly whether a magnet has a net moment or is an antiferromagnet in 124 of 135, missed measured ordered moments by 0.4 μB on average, and gave an order to 9 of 22 that really have none. Its competing phases and elements may have used one too. Put on one zero, their energies agreed within 0.13 meV per atom in nine of ten, but about one magnetic run in fifty ended in another state."}, "notes": ["The moments are spins alone, and a site's is that within a sphere whose radius is about 0.4 of its atom's shortest bond.", "A label such as O2 counts that element's sites, in the structure's order."], "caution": "Some of these results are doubtful; see the notes after them.", "values": {"magnetic_order": "antiferromagnetic", "kind_of_order_is_decided_in_this_method": true, "net_moment_μB_per_formula_unit": 0.0, "site_moments_μB": {"Cu": [0.63, -0.63], "O2": [0.08, -0.08], "O3": [0.09, -0.09]}, "list_of_orders": [{"order": "the ground state's order (spins opposed in half of the Cu–Cu pairs at 5.05 Å, half at 5.73 Å, none at 6.10 Å and all at 7.15 Å)", "energy_meV_per_magnetic_atom": -8.8}, {"order": "spins opposed in half of the Cu–Cu pairs at 5.05 Å, half at 5.73 Å, none at 6.10 Å and none at 7.15 Å", "energy_meV_per_magnetic_atom": -8.8}, {"order": "spins opposed in none of the Cu–Cu pairs at 5.05 Å, all at 5.73 Å, all at 6.10 Å and none at 7.15 Å", "energy_meV_per_magnetic_atom": -7.4}, {"order": "spins opposed in all of the Cu–Cu pairs at 5.05 Å, none at 5.73 Å, all at 6.10 Å and none at 7.15 Å", "energy_meV_per_magnetic_atom": -5.9}, {"order": "parallel spins", "energy_meV_per_magnetic_atom": 0}]}, "structure": {"cell": {"a": 12.16, "b": 5.661, "c": 7.154}, "sites": [["Ba", "4c", 0.095, 0.25, 0.0687], ["Y", "4c", 0.2123, 0.25, 0.6146], ["Y", "4c", 0.4258, 0.25, 0.8962], ["Cu", "4c", 0.3394, 0.25, 0.2834], ["O", "4c", 0.3999, 0.25, 0.5816], ["O", "8d", 0.0677, 0.5073, 0.6646], ["O", "8d", 0.228, 0.005, 0.3549]], "relaxed_in": "r²SCAN", "starting_structure": "a measured one from the Crystallography Open Database"}, "ground_state": {"method": "r²SCAN", "program": "dft", "energy_above_hull_meV_per_atom": 0}, "notes_on_the_results": {"notes": ["By their coarse meshes of k-points, the list's energies can be several meV off.", "Spins are opposed in half of the Cu–Cu pairs at 5.05 Å and in all at 5.66 Å. The spins form alternating (011) layers, 4.4 Å apart.", "This is the lowest state found from 14 collinear starts. The list's distances and energies, per Cu, are from rougher runs with fewer k-points, on the structure relaxed from parallel spins. With the full k-points, and relaxed only where that promised a gain, this state lies 8.9 meV per Cu below parallel spins. Relaxing this order promised next to no gain, so its structure is the one to which the parallel start relaxed. The list leaves out further states, from −5.5 up.", "Without a U, the gap in r²SCAN of a compound with moments on an open d shell can be several times too narrow."]}}